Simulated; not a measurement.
{"series": "Capture at the levels of Bi_Si–Si_i in silicon", "what_changes": "the charge", "about": "These values are gathered from the members' own records, and the series may have further members that aren't given here. A pair of members is compared in the methods that have both. The methods disagree on it if two put it in opposite orders, each by more than any stated margin, and it's otherwise too close to tell if one is within that margin. Signs are counted likewise. A percentage is null where the mean size is within the margin. Agreement between methods doesn't show that they're right.", "quantities": [{"quantity": "the level above the valence band, in eV", "methods_and_checks": ["DFT, in supercells of 120 to 224 sites, with the screened hybrid HSE06, r²SCAN with 1/ε∞ of exact exchange (DD-r²SCAN), the middle-range hybrid HISS and plain r²SCAN. Each has its own band edges and its own curves, along the line between the two charges' minima. A small v is a vacancy. HSE06's levels passed their lab check, missing 55 measured ones, mostly in Si, Ge and GaN, by 0.13 eV on average (10% of the gap), while HISS's and r²SCAN's failed it. HSE06's differences within a host missed by 0.14 eV, nearly their own mean size, its only three in oxides were about 0.4 eV too shallow, and no gate oxide or silicon nitride was checked."], "members": [{"member": "(+3/+2)", "note": "+2 is never the stable charge. Its own record has further notes.", "HSE06": 0.33, "DD-r²SCAN": 0.25, "HISS": 0.45, "r²SCAN": 0.06}, {"member": "(0/-1)", "note": "Its own record has further notes. In Bi_Si–Si_i(0), Bi has left its site. In Bi_Si–Si_i(-1), Bi has left its site.", "HSE06": 0.92, "DD-r²SCAN": 0.91, "HISS": 1.16, "r²SCAN": 0.66}], "agreement": {"margin": 0.03, "all methods": {"on_each_member's_sign": {"agree": 2, "disagree": 0}, "on_each_pair's_order": {"agree": 1, "disagree": 0}}, "DD-r²SCAN against HSE06": {"on_each_member's_sign": {"agree": 2, "disagree": 0}, "on_each_pair's_order": {"agree": 1, "disagree": 0}, "mean_difference": -0.045, "mean_absolute_difference_as_percent_of_the_mean_size": 7.2, "mean_absolute_difference_in_changes_between_members_as_percent_of_their_mean_size": 11.9}, "HISS against HSE06": {"on_each_member's_sign": {"agree": 2, "disagree": 0}, "on_each_pair's_order": {"agree": 1, "disagree": 0}, "mean_difference": 0.18, "mean_absolute_difference_as_percent_of_the_mean_size": 28.8, "mean_absolute_difference_in_changes_between_members_as_percent_of_their_mean_size": 20.3}, "r²SCAN against HSE06": {"on_each_member's_sign": {"agree": 2, "disagree": 0}, "on_each_pair's_order": {"agree": 1, "disagree": 0}, "mean_difference": -0.265, "mean_absolute_difference_as_percent_of_the_mean_size": 42.4, "mean_absolute_difference_in_changes_between_members_as_percent_of_their_mean_size": 1.7}}}, {"quantity": "the mean of the two charges' relaxation energies, in eV", "methods_and_checks": ["DFT, in supercells of 120 to 224 sites, with the screened hybrid HSE06, r²SCAN with 1/ε∞ of exact exchange (DD-r²SCAN), the middle-range hybrid HISS and plain r²SCAN. Each has its own band edges and its own curves, along the line between the two charges' minima. A small v is a vacancy. These missed their lab check: 20 in HSE06, mostly in GaN, were too large by 0.17 eV on average (53% of their mean), as an offset and not a factor, though changes within a host were good to 28%."], "members": [{"member": "(+3/+2)", "note": "+2 is never the stable charge. Its own record has further notes.", "HSE06": 0.25, "DD-r²SCAN": 0.28, "HISS": 0.31, "r²SCAN": 0.22}, {"member": "(0/-1)", "note": "Its own record has further notes. In Bi_Si–Si_i(0), Bi has left its site. In Bi_Si–Si_i(-1), Bi has left its site.", "HSE06": 0.03, "DD-r²SCAN": 0.04, "HISS": 0.04, "r²SCAN": 0.03}], "agreement": {"margin": 0.03, "all methods": {"on_each_member's_sign": {"agree": 1, "disagree": 0, "too_close_to_tell": 1}, "on_each_pair's_order": {"agree": 1, "disagree": 0}}, "DD-r²SCAN against HSE06": {"on_each_member's_sign": {"agree": 1, "disagree": 0, "too_close_to_tell": 1}, "on_each_pair's_order": {"agree": 1, "disagree": 0}, "mean_difference": 0.02, "mean_absolute_difference_as_percent_of_the_mean_size": 14.3, "mean_absolute_difference_in_changes_between_members_as_percent_of_their_mean_size": 9.1}, "HISS against HSE06": {"on_each_member's_sign": {"agree": 1, "disagree": 0, "too_close_to_tell": 1}, "on_each_pair's_order": {"agree": 1, "disagree": 0}, "mean_difference": 0.035, "mean_absolute_difference_as_percent_of_the_mean_size": 25.0, "mean_absolute_difference_in_changes_between_members_as_percent_of_their_mean_size": 22.7}, "r²SCAN against HSE06": {"on_each_member's_sign": {"agree": 1, "disagree": 0, "too_close_to_tell": 1}, "on_each_pair's_order": {"agree": 1, "disagree": 0}, "mean_difference": -0.015, "mean_absolute_difference_as_percent_of_the_mean_size": 10.7, "mean_absolute_difference_in_changes_between_members_as_percent_of_their_mean_size": 13.6}}}]}